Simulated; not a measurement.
{"material": "amorphous Zr₀.₈Zn₀.₂O₁.₈ on GaN", "family": "amorphous insulators on GaN and silicon carbide", "design": {"channel": "GaN", "host": "Zr", "guest": "Zn", "share": 0.2, "nitrogen": 0}, "what": "one periodic stack of amorphous Zr₀.₈Zn₀.₂O₁.₈ and GaN(0001), with two interfaces", "formula": "Ga120Zn8Zr32H18N120O81", "method": "Quenched from the melt with the learned potential PET-MAD, and partly relaxed in r²SCAN with the channel's inner planes held. The barriers use this stack's line-up, HSE06 edges for the channel, and dielectric-dependent PBE0 edges for the vibrating glass. The channel is two mirrored halves, whose backs are capped with hydrogen and face each other across a gap.", "check_against_measurements": {"summary": "Barriers for holes were compared with 18 photoemission values from three groups, mostly of simple oxides on GaN. A change of insulator within one group's values was 0.63 eV off, against 1.03 eV for predicting no change, but among the metal oxides alone it was hardly better than predicting no change. Barriers for electrons failed the same check (1.6 eV off, no better than no change), and oxynitrides, the interface's own dipole and the other properties are unchecked.", "properties": {"barrier for holes": {"bar": "missed, with an error in a change of 0.63 eV, where 0.5 was allowed and predicting no change gives 1.03", "least_change_taken_as_resolved": "0.65 eV"}}, "failed": {"barrier for electrons": "an error in a change of 1.63 eV, against a bar of 0.50 and 1.60 for predicting no change"}}, "known_limit": "Against 12 measured cases on GaN and SiC, ten of this method's conduction edges were within about 0.8 eV, as often high as low. MgO's was about 3 eV too low, and that of an oxide of Al and Ti 1.5 eV too high. So a change in the barrier for electrons between insulators was no better than predicting none.", "caveats": ["By our own rule, a cell is partly crystallised if its cations' strongest Bragg peak is over half a perfect crystal's. Glassy ones have 0.15 to 0.4 of it, and some lie between.", "The hybrid's gaps of these glasses can miss those of real films by about 2 eV either way. Silica's is 9.9 eV against a measured 8.9 (Afanas'ev and Stesmans, 2000), and MgO's barriers on GaN are 2.3 eV for holes and 0.1 for electrons, against a measured 1.2 and 2.8 (Supardan and colleagues, 2019)."], "against_photoemission": "This very pair wasn't compared. In the check's ZrO₂ on GaN, the insulator's conduction edge over the channel's valence edge is 0.32 eV below one group's measured value, and the barrier for holes is 0.75 eV above one group's measured value. This design may miss by another amount.", "quench_ps": 14.1, "partly_crystallised": false, "strongest_bragg_peak_of_the_cations": 0.296, "barriers_ev": {"electrons": 1.591, "holes": 0.679}, "r2scan_gap_at_one_k_point_ev": 2.209, "largest_force_left_ev_angstrom": 0.067, "structure_from_learned_potential": {"lattice_angstrom": [[9.567, 5.524, 0.0], [-9.567, 5.524, 0.0], [0.0, 0.0, 45.81]], "sites_fractional": [["Ga", 0.9973, 0.4927, 0.6135], ["Ga", 0.1606, 0.8357, 0.6097], ["Ga", 0.9908, 0.9934, 0.6086], ["Ga", 0.1636, 0.3261, 0.6137], ["Ga", 0.3275, 0.6653, 0.6143], ["Ga", 0.335, 0.1662, 0.6105], ["Ga", 0.4983, 0.4989, 0.6121], ["Ga", 0.6646, 0.8272, 0.6129], ["Ga", 0.4932, 0.9949, 0.614], ["Ga", 0.6664, 0.3302, 0.6148], ["Ga", 0.8312, 0.6593, 0.6148], ["Ga", 0.8257, 0.1592, 0.6132], ["N", 0.1602, 0.6639, 0.5989], ["N", 0.3329, 0.9988, 0.5973], ["N", 0.1639, 0.1621, 0.5978], ["N", 0.3285, 0.4979, 0.5998], ["N", 0.4976, 0.8297, 0.6], ["N", 0.5029, 0.3341, 0.5988], ["N", 0.6668, 0.6626, 0.5988], ["N", 0.8249, 0.9955, 0.5973], ["N", 0.6605, 0.162, 0.5994], ["N", 0.8318, 0.4947, 0.5994], ["N", 0.9897, 0.8251, 0.5974], ["N", 0.9965, 0.3254, 0.5995], ["Ga", 0.1657, 0.6656, 0.5561], ["Ga", 0.3341, 0.0001, 0.5552], ["Ga", 0.1667, 0.1669, 0.5554], ["Ga", 0.3325, 0.5, 0.5566], ["Ga", 0.4998, 0.833, 0.5567], ["Ga", 0.5015, 0.334, 0.556], ["Ga", 0.6675, 0.6665, 0.5562], ["Ga", 0.8313, 0.9996, 0.5553], ["Ga", 0.6656, 0.1663, 0.5566], ["Ga", 0.833, 0.4994, 0.5566], ["Ga", 0.9979, 0.8312, 0.5552], ["Ga", 0.9995, 0.3321, 0.5565], ["N", 0.0, 0.5, 0.5418], ["N", 0.1667, 0.8333, 0.5418], ["N", 0.0, 0.0, 0.5418], ["N", 0.1667, 0.3333, 0.5418], ["N", 0.3333, 0.6667, 0.5418], ["N", 0.3333, 0.1667, 0.5418], ["N", 0.5, 0.5, 0.5418], ["N", 0.6667, 0.8333, 0.5418], ["N", 0.5, 0.0, 0.5418], ["N", 0.6667, 0.3333, 0.5418], ["N", 0.8333, 0.6667, 0.5418], ["N", 0.8333, 0.1667, 0.5418], ["Ga", 0.0, 0.5, 0.4991], ["Ga", 0.1667, 0.8333, 0.4991], ["Ga", 0.0, 0.0, 0.4991], ["Ga", 0.1667, 0.3333, 0.4991], ["Ga", 0.3333, 0.6667, 0.4991], ["Ga", 0.3333, 0.1667, 0.4991], ["Ga", 0.5, 0.5, 0.4991], ["Ga", 0.6667, 0.8333, 0.4991], ["Ga", 0.5, 0.0, 0.4991], ["Ga", 0.6667, 0.3333, 0.4991], ["Ga", 0.8333, 0.6667, 0.4991], ["Ga", 0.8333, 0.1667, 0.4991], ["N", 0.1667, 0.6667, 0.4851], ["N", 0.3333, 1.0, 0.4851], ["N", 0.1667, 0.1667, 0.4851], ["N", 0.3333, 0.5, 0.4851], ["N", 0.5, 0.8333, 0.4851], ["N", 0.5, 0.3333, 0.4851], ["N", 0.6667, 0.6667, 0.4851], ["N", 0.8333, 1.0, 0.4851], ["N", 0.6667, 0.1667, 0.4851], ["N", 0.8333, 0.5, 0.4851], ["N", 0.0, 0.8333, 0.4851], ["N", 1.0, 0.3333, 0.4851], ["Ga", 0.1667, 0.6667, 0.4424], ["Ga", 0.3333, 1.0, 0.4424], ["Ga", 0.1667, 0.1667, 0.4424], ["Ga", 0.3333, 0.5, 0.4424], ["Ga", 0.5, 0.8333, 0.4424], ["Ga", 0.5, 0.3333, 0.4424], ["Ga", 0.6667, 0.6667, 0.4424], ["Ga", 0.8333, 1.0, 0.4424], ["Ga", 0.6667, 0.1667, 0.4424], ["Ga", 0.8333, 0.5, 0.4424], ["Ga", 0.0, 0.8333, 0.4424], ["Ga", 1.0, 0.3333, 0.4424], ["N", 0.0, 0.5, 0.4284], ["N", 0.1667, 0.8333, 0.4284], ["N", 0.0, 0.0, 0.4284], ["N", 0.1667, 0.3333, 0.4284], ["N", 0.3333, 0.6667, 0.4284], ["N", 0.3333, 0.1667, 0.4284], ["N", 0.5, 0.5, 0.4284], ["N", 0.6667, 0.8333, 0.4284], ["N", 0.5, 0.0, 0.4284], ["N", 0.6667, 0.3333, 0.4284], ["N", 0.8333, 0.6667, 0.4284], ["N", 0.8333, 0.1667, 0.4284], ["Ga", 0.0, 0.5, 0.3857], ["Ga", 0.1667, 0.8333, 0.3857], ["Ga", 0.0, 0.0, 0.3857], ["Ga", 0.1667, 0.3333, 0.3857], ["Ga", 0.3333, 0.6667, 0.3857], ["Ga", 0.3333, 0.1667, 0.3857], ["Ga", 0.5, 0.5, 0.3857], ["Ga", 0.6667, 0.8333, 0.3857], ["Ga", 0.5, 0.0, 0.3857], ["Ga", 0.6667, 0.3333, 0.3857], ["Ga", 0.8333, 0.6667, 0.3857], ["Ga", 0.8333, 0.1667, 0.3857], ["N", 0.1667, 0.6667, 0.3717], ["N", 0.3333, 1.0, 0.3717], ["N", 0.1667, 0.1667, 0.3717], ["N", 0.3333, 0.5, 0.3717], ["N", 0.5, 0.8333, 0.3717], ["N", 0.5, 0.3333, 0.3717], ["N", 0.6667, 0.6667, 0.3717], ["N", 0.8333, 1.0, 0.3717], ["N", 0.6667, 0.1667, 0.3717], ["N", 0.8333, 0.5, 0.3717], ["N", 0.0, 0.8333, 0.3717], ["N", 1.0, 0.3333, 0.3717], ["H", 0.3333, 1.0, 0.3495], ["H", 0.1667, 0.1667, 0.3495], ["H", 0.3333, 0.5, 0.3495], ["H", 0.5, 0.8333, 0.3495], ["H", 0.6667, 0.6667, 0.3495], ["H", 0.6667, 0.1667, 0.3495], ["H", 0.8333, 0.5, 0.3495], ["H", 0.0, 0.8333, 0.3495], ["H", 1.0, 0.3333, 0.3495], ["Ga", 0.0082, 0.513, 0.9998], ["Ga", 0.1708, 0.8431, 0.0012], ["Ga", 0.0076, 0.0094, 0.0021], ["Ga", 0.1768, 0.3431, 0.9973], ["Ga", 0.3411, 0.6751, 0.9985], ["Ga", 0.3431, 0.1756, 0.9995], ["Ga", 0.5042, 0.5066, 0.9981], ["Ga", 0.6689, 0.836, 0.9987], ["Ga", 0.5081, 0.0055, 0.9992], ["Ga", 0.6746, 0.3441, 0.003], ["Ga", 0.84, 0.677, 0.0006], ["Ga", 0.8364, 0.1718, 0.007], ["N", 0.1757, 0.6759, 0.0138], ["N", 0.3421, 0.0081, 0.0133], ["N", 0.1756, 0.1779, 0.0139], ["N", 0.3382, 0.5079, 0.0129], ["N", 0.5047, 0.8376, 0.0141], ["N", 0.5058, 0.3423, 0.0145], ["N", 0.6696, 0.671, 0.0137], ["N", 0.8353, 0.0036, 0.0139], ["N", 0.6711, 0.1737, 0.0151], ["N", 0.8429, 0.5113, 0.0148], ["N", 0.0053, 0.8422, 0.0156], ["N", 0.0065, 0.3406, 0.0121], ["Ga", 0.1689, 0.6684, 0.0564], ["Ga", 0.3347, 0.0014, 0.0562], ["Ga", 0.1688, 0.169, 0.0564], ["Ga", 0.3347, 0.5015, 0.0558], ["Ga", 0.5002, 0.8332, 0.0563], ["Ga", 0.4999, 0.3349, 0.0567], ["Ga", 0.6664, 0.6665, 0.0562], ["Ga", 0.8328, 0.998, 0.0574], ["Ga", 0.6652, 0.1667, 0.0578], ["Ga", 0.8352, 0.5022, 0.057], ["Ga", 0.0006, 0.8338, 0.0574], ["Ga", 0.0033, 0.3363, 0.0568], ["N", 0.0, 0.5, 0.0707], ["N", 0.1667, 0.8333, 0.0707], ["N", 0.0, 0.0, 0.0707], ["N", 0.1667, 0.3333, 0.0707], ["N", 0.3333, 0.6667, 0.0707], ["N", 0.3333, 0.1667, 0.0707], ["N", 0.5, 0.5, 0.0707], ["N", 0.6667, 0.8333, 0.0707], ["N", 0.5, 0.0, 0.0707], ["N", 0.6667, 0.3333, 0.0707], ["N", 0.8333, 0.6667, 0.0707], ["N", 0.8333, 0.1667, 0.0707], ["Ga", 0.0, 0.5, 0.1134], ["Ga", 0.1667, 0.8333, 0.1134], ["Ga", 0.0, 0.0, 0.1134], ["Ga", 0.1667, 0.3333, 0.1134], ["Ga", 0.3333, 0.6667, 0.1134], ["Ga", 0.3333, 0.1667, 0.1134], ["Ga", 0.5, 0.5, 0.1134], ["Ga", 0.6667, 0.8333, 0.1134], ["Ga", 0.5, 0.0, 0.1134], ["Ga", 0.6667, 0.3333, 0.1134], ["Ga", 0.8333, 0.6667, 0.1134], ["Ga", 0.8333, 0.1667, 0.1134], ["N", 0.1667, 0.6667, 0.1274], ["N", 0.3333, 1.0, 0.1274], ["N", 0.1667, 0.1667, 0.1274], ["N", 0.3333, 0.5, 0.1274], ["N", 0.5, 0.8333, 0.1274], ["N", 0.5, 0.3333, 0.1274], ["N", 0.6667, 0.6667, 0.1274], ["N", 0.8333, 1.0, 0.1274], ["N", 0.6667, 0.1667, 0.1274], ["N", 0.8333, 0.5, 0.1274], ["N", 0.0, 0.8333, 0.1274], ["N", 1.0, 0.3333, 0.1274], ["Ga", 0.1667, 0.6667, 0.1701], ["Ga", 0.3333, 1.0, 0.1701], ["Ga", 0.1667, 0.1667, 0.1701], ["Ga", 0.3333, 0.5, 0.1701], ["Ga", 0.5, 0.8333, 0.1701], ["Ga", 0.5, 0.3333, 0.1701], ["Ga", 0.6667, 0.6667, 0.1701], ["Ga", 0.8333, 1.0, 0.1701], ["Ga", 0.6667, 0.1667, 0.1701], ["Ga", 0.8333, 0.5, 0.1701], ["Ga", 0.0, 0.8333, 0.1701], ["Ga", 1.0, 0.3333, 0.1701], ["N", 0.0, 0.5, 0.1841], ["N", 0.1667, 0.8333, 0.1841], ["N", 0.0, 0.0, 0.1841], ["N", 0.1667, 0.3333, 0.1841], ["N", 0.3333, 0.6667, 0.1841], ["N", 0.3333, 0.1667, 0.1841], ["N", 0.5, 0.5, 0.1841], ["N", 0.6667, 0.8333, 0.1841], ["N", 0.5, 0.0, 0.1841], ["N", 0.6667, 0.3333, 0.1841], ["N", 0.8333, 0.6667, 0.1841], ["N", 0.8333, 0.1667, 0.1841], ["Ga", 0.0, 0.5, 0.2268], ["Ga", 0.1667, 0.8333, 0.2268], ["Ga", 0.0, 0.0, 0.2268], ["Ga", 0.1667, 0.3333, 0.2268], ["Ga", 0.3333, 0.6667, 0.2268], ["Ga", 0.3333, 0.1667, 0.2268], ["Ga", 0.5, 0.5, 0.2268], ["Ga", 0.6667, 0.8333, 0.2268], ["Ga", 0.5, 0.0, 0.2268], ["Ga", 0.6667, 0.3333, 0.2268], ["Ga", 0.8333, 0.6667, 0.2268], ["Ga", 0.8333, 0.1667, 0.2268], ["N", 0.1667, 0.6667, 0.2408], ["N", 0.3333, 1.0, 0.2408], ["N", 0.1667, 0.1667, 0.2408], ["N", 0.3333, 0.5, 0.2408], ["N", 0.5, 0.8333, 0.2408], ["N", 0.5, 0.3333, 0.2408], ["N", 0.6667, 0.6667, 0.2408], ["N", 0.8333, 1.0, 0.2408], ["N", 0.6667, 0.1667, 0.2408], ["N", 0.8333, 0.5, 0.2408], ["N", 0.0, 0.8333, 0.2408], ["N", 1.0, 0.3333, 0.2408], ["H", 0.3333, 1.0, 0.263], ["H", 0.1667, 0.1667, 0.263], ["H", 0.3333, 0.5, 0.263], ["H", 0.5, 0.8333, 0.263], ["H", 0.6667, 0.6667, 0.263], ["H", 0.6667, 0.1667, 0.263], ["H", 0.8333, 0.5, 0.263], ["H", 0.0, 0.8333, 0.263], ["H", 1.0, 0.3333, 0.263], ["Zr", 0.9078, 0.333, 0.7463], ["Zr", 0.3813, 0.0277, 0.8211], ["O", 0.1687, 0.9057, 0.8263], ["O", 0.5206, 0.6602, 0.7076], ["O", 0.4755, 0.5563, 0.7959], ["O", 0.3619, 0.2012, 0.9597], ["O", 0.5134, 0.669, 0.9073], ["O", 0.9709, 0.6768, 0.8028], ["O", 0.0226, 0.5411, 0.9601], ["O", 0.5042, 0.2324, 0.8072], ["O", 0.5665, 0.2216, 0.9102], ["Zr", 0.3293, 0.4952, 0.9229], ["O", 0.7505, 0.0571, 0.8122], ["Zr", 0.5082, 0.8064, 0.7276], ["O", 0.3348, 0.6862, 0.755], ["O", 0.504, 0.5091, 0.9572], ["Zr", 0.9987, 0.8701, 0.9364], ["O", 0.7913, 0.1197, 0.6533], ["O", 0.0845, 0.6533, 0.6955], ["O", 0.7081, 0.533, 0.914], ["O", 0.7636, 0.9087, 0.8591], ["O", 0.0211, 0.0297, 0.9624], ["Zr", 0.0712, 0.8939, 0.7882], ["O", 0.3356, 0.1858, 0.6504], ["O", 0.5517, 0.0017, 0.9613], ["Zr", 0.0328, 0.4012, 0.883], ["O", 0.5128, 0.7326, 0.8382], ["Zn", 0.1888, 0.1848, 0.9434], ["Zr", 0.4176, 0.3594, 0.7913], ["O", 0.3787, 0.8908, 0.8567], ["Zr", 0.8114, 0.9764, 0.7803], ["Zr", 0.3228, 0.0731, 0.735], ["Zr", 0.0159, 0.5094, 0.8115], ["O", 0.0856, 0.3768, 0.7197], ["O", 0.1107, 0.0342, 0.7486], ["Zr", 0.7032, 0.2315, 0.8078], ["O", 0.9232, 0.3036, 0.7939], ["O", 0.0543, 0.3768, 0.8401], ["Zn", 0.6258, 0.7026, 0.8691], ["Zr", 0.865, 0.5985, 0.8837], ["O", 0.296, 0.0019, 0.777], ["O", 0.1515, 0.8457, 0.9612], ["O", 0.7427, 0.6272, 0.8512], ["O", 0.6116, 0.8428, 0.7659], ["O", 0.8519, 0.7153, 0.9614], ["O", 0.5188, 0.1662, 0.7142], ["Zn", 0.1952, 0.7521, 0.8474], ["O", 0.0713, 0.7848, 0.7502], ["O", 0.1973, 0.3659, 0.8903], ["O", 0.8236, 0.8146, 0.7033], ["O", 0.3932, 0.3529, 0.9068], ["Zr", 0.4202, 0.709, 0.7972], ["O", 0.1659, 0.3088, 0.6545], ["Zn", 0.9934, 0.8585, 0.7214], ["O", 0.3047, 0.6926, 0.653], ["Zr", 0.8572, 0.4891, 0.6832], ["Zr", 0.7697, 0.6115, 0.8065], ["O", 0.6841, 0.3176, 0.6555], ["O", 0.4773, 0.9214, 0.8057], ["O", 0.8357, 0.7997, 0.7862], ["Zr", 0.5291, 0.8603, 0.9327], ["O", 0.8614, 0.4878, 0.7308], ["O", 0.6019, 0.968, 0.894], ["O", 0.6597, 0.8244, 0.9587], ["Zr", 0.1231, 0.2176, 0.7344], ["O", 0.115, 0.0701, 0.907], ["O", 0.9104, 0.1339, 0.751], ["O", 0.4216, 0.275, 0.7516], ["O", 0.6628, 0.479, 0.7016], ["O", 0.0233, 0.589, 0.8576], ["O", 0.2735, 0.2304, 0.7053], ["O", 0.6863, 0.3588, 0.9636], ["O", 0.0081, 0.0989, 0.6983], ["O", 0.3516, 0.1143, 0.8646], ["O", 0.3519, 0.8805, 0.9178], ["O", 0.4689, 0.993, 0.6552], ["Zr", 0.6581, 0.6425, 0.6809], ["O", 0.8169, 0.287, 0.7011], ["Zr", 0.1797, 0.709, 0.9341], ["O", 0.3477, 0.8546, 0.7163], ["O", 0.8777, 0.4355, 0.9003], ["Zr", 0.4635, 0.047, 0.8894], ["Zn", 0.3562, 0.357, 0.6713], ["O", 0.2004, 0.3587, 0.9568], ["Zr", 0.6026, 0.9386, 0.846], ["O", 0.3445, 0.6848, 0.9565], ["Zn", 0.6781, 0.6767, 0.9365], ["Zr", 0.1507, 0.6705, 0.737], ["Zr", 0.6347, 0.3659, 0.7386], ["Zr", 0.2664, 0.8224, 0.6739], ["O", 0.1878, 0.5653, 0.9084], ["O", 0.701, 0.2476, 0.7625], ["O", 0.2092, 0.3076, 0.7765], ["Zr", 0.635, 0.1426, 0.6803], ["O", 0.1612, 0.8858, 0.6485], ["O", 0.9815, 0.4594, 0.6536], ["O", 0.1868, 0.9553, 0.7011], ["O", 0.0576, 0.1302, 0.8546], ["O", 0.0542, 0.5186, 0.7666], ["O", 0.2911, 0.2982, 0.83], ["Zr", 0.253, 0.2206, 0.8739], ["Zn", 0.8463, 0.4448, 0.9404], ["Zr", 0.0916, 0.2415, 0.8149], ["O", 0.9721, 0.9894, 0.6486], ["O", 0.5972, 0.1269, 0.8464], ["Zr", 0.8195, 0.9801, 0.6789], ["O", 0.2285, 0.6461, 0.8144], ["O", 0.8444, 0.8393, 0.9086], ["Zr", 0.1538, 0.0709, 0.671], ["O", 0.7978, 0.4285, 0.8209], ["O", 0.5032, 0.5099, 0.6526], ["O", 0.6853, 0.8099, 0.6532], ["O", 0.9106, 0.2014, 0.8967], ["O", 0.6449, 0.4736, 0.776], ["Zn", 0.0514, 0.3606, 0.677], ["O", 0.0078, 0.0449, 0.8003], ["Zr", 0.5366, 0.3476, 0.9345], ["O", 0.6557, 0.9793, 0.7031], ["O", 0.8211, 0.625, 0.6557], ["O", 0.0342, 0.7353, 0.9088], ["Zr", 0.9149, 0.0324, 0.8862]]}, "structure_after_r2scan": {"lattice_angstrom": [[9.567, 5.524, 0.0], [-9.567, 5.524, 0.0], [0.0, 0.0, 45.81]], "sites_fractional": [["Ga", 0.995, 0.4904, 0.6135], ["Ga", 0.159, 0.8345, 0.6094], ["Ga", 0.9895, 0.9923, 0.6086], ["Ga", 0.1631, 0.3255, 0.6129], ["Ga", 0.3261, 0.6643, 0.6144], ["Ga", 0.3335, 0.1642, 0.6104], ["Ga", 0.4977, 0.4977, 0.6118], ["Ga", 0.6635, 0.8253, 0.613], ["Ga", 0.4915, 0.9933, 0.6132], ["Ga", 0.6644, 0.3283, 0.6148], ["Ga", 0.8295, 0.6574, 0.615], ["Ga", 0.8242, 0.1583, 0.6138], ["N", 0.1585, 0.6623, 0.599], ["N", 0.3315, 0.9975, 0.5969], ["N", 0.1626, 0.1605, 0.5975], ["N", 0.3285, 0.4978, 0.5996], ["N", 0.4967, 0.8281, 0.5999], ["N", 0.5015, 0.3326, 0.5986], ["N", 0.6664, 0.6615, 0.5987], ["N", 0.8233, 0.9948, 0.5976], ["N", 0.6598, 0.1607, 0.5993], ["N", 0.8304, 0.4933, 0.5995], ["N", 0.9876, 0.8238, 0.5973], ["N", 0.9948, 0.324, 0.5994], ["Ga", 0.1655, 0.6653, 0.5562], ["Ga", 0.3341, 0.0002, 0.5551], ["Ga", 0.1666, 0.1667, 0.5554], ["Ga", 0.3327, 0.5002, 0.5565], ["Ga", 0.4997, 0.8328, 0.5567], ["Ga", 0.5015, 0.3338, 0.556], ["Ga", 0.6677, 0.6664, 0.5562], ["Ga", 0.8311, 0.9997, 0.5555], ["Ga", 0.6657, 0.1662, 0.5566], ["Ga", 0.8329, 0.4994, 0.5567], ["Ga", 0.9975, 0.831, 0.5552], ["Ga", 0.9991, 0.3318, 0.5565], ["N", 0.0, 0.5, 0.5418], ["N", 0.1667, 0.8333, 0.5418], ["N", 0.0, 0.0, 0.5418], ["N", 0.1667, 0.3333, 0.5418], ["N", 0.3333, 0.6667, 0.5418], ["N", 0.3333, 0.1667, 0.5418], ["N", 0.5, 0.5, 0.5418], ["N", 0.6667, 0.8333, 0.5418], ["N", 0.5, 0.0, 0.5418], ["N", 0.6667, 0.3333, 0.5418], ["N", 0.8333, 0.6667, 0.5418], ["N", 0.8333, 0.1667, 0.5418], ["Ga", 0.0, 0.5, 0.4991], ["Ga", 0.1667, 0.8333, 0.4991], ["Ga", 0.0, 0.0, 0.4991], ["Ga", 0.1667, 0.3333, 0.4991], ["Ga", 0.3333, 0.6667, 0.4991], ["Ga", 0.3333, 0.1667, 0.4991], ["Ga", 0.5, 0.5, 0.4991], ["Ga", 0.6667, 0.8333, 0.4991], ["Ga", 0.5, 0.0, 0.4991], ["Ga", 0.6667, 0.3333, 0.4991], ["Ga", 0.8333, 0.6667, 0.4991], ["Ga", 0.8333, 0.1667, 0.4991], ["N", 0.1667, 0.6667, 0.4851], ["N", 0.3333, 1.0, 0.4851], ["N", 0.1667, 0.1667, 0.4851], ["N", 0.3333, 0.5, 0.4851], ["N", 0.5, 0.8333, 0.4851], ["N", 0.5, 0.3333, 0.4851], ["N", 0.6667, 0.6667, 0.4851], ["N", 0.8333, 1.0, 0.4851], ["N", 0.6667, 0.1667, 0.4851], ["N", 0.8333, 0.5, 0.4851], ["N", 0.0, 0.8333, 0.4851], ["N", 1.0, 0.3333, 0.4851], ["Ga", 0.1667, 0.6667, 0.4424], ["Ga", 0.3333, 1.0, 0.4424], ["Ga", 0.1667, 0.1667, 0.4424], ["Ga", 0.3333, 0.5, 0.4424], ["Ga", 0.5, 0.8333, 0.4424], ["Ga", 0.5, 0.3333, 0.4424], ["Ga", 0.6667, 0.6667, 0.4424], ["Ga", 0.8333, 1.0, 0.4424], ["Ga", 0.6667, 0.1667, 0.4424], ["Ga", 0.8333, 0.5, 0.4424], ["Ga", 0.0, 0.8333, 0.4424], ["Ga", 1.0, 0.3333, 0.4424], ["N", 0.0, 0.5, 0.4284], ["N", 0.1667, 0.8333, 0.4284], ["N", 0.0, 0.0, 0.4284], ["N", 0.1667, 0.3333, 0.4284], ["N", 0.3333, 0.6667, 0.4284], ["N", 0.3333, 0.1667, 0.4284], ["N", 0.5, 0.5, 0.4284], ["N", 0.6667, 0.8333, 0.4284], ["N", 0.5, 0.0, 0.4284], ["N", 0.6667, 0.3333, 0.4284], ["N", 0.8333, 0.6667, 0.4284], ["N", 0.8333, 0.1667, 0.4284], ["Ga", 0.0, 0.5, 0.3857], ["Ga", 0.1667, 0.8333, 0.3857], ["Ga", 0.0, 0.0, 0.3857], ["Ga", 0.1667, 0.3333, 0.3857], ["Ga", 0.3333, 0.6667, 0.3857], ["Ga", 0.3333, 0.1667, 0.3857], ["Ga", 0.5, 0.5, 0.3857], ["Ga", 0.6667, 0.8333, 0.3857], ["Ga", 0.5, 0.0, 0.3857], ["Ga", 0.6667, 0.3333, 0.3857], ["Ga", 0.8333, 0.6667, 0.3857], ["Ga", 0.8333, 0.1667, 0.3857], ["N", 0.1667, 0.6667, 0.3717], ["N", 0.3333, 1.0, 0.3717], ["N", 0.1667, 0.1667, 0.3717], ["N", 0.3333, 0.5, 0.3717], ["N", 0.5, 0.8333, 0.3717], ["N", 0.5, 0.3333, 0.3717], ["N", 0.6667, 0.6667, 0.3717], ["N", 0.8333, 1.0, 0.3717], ["N", 0.6667, 0.1667, 0.3717], ["N", 0.8333, 0.5, 0.3717], ["N", 0.0, 0.8333, 0.3717], ["N", 1.0, 0.3333, 0.3717], ["H", 0.3333, 1.0, 0.3495], ["H", 0.1667, 0.1667, 0.3495], ["H", 0.3333, 0.5, 0.3495], ["H", 0.5, 0.8333, 0.3495], ["H", 0.6667, 0.6667, 0.3495], ["H", 0.6667, 0.1667, 0.3495], ["H", 0.8333, 0.5, 0.3495], ["H", 0.0, 0.8333, 0.3495], ["H", 1.0, 0.3333, 0.3495], ["Ga", 0.0068, 0.5105, 0.9997], ["Ga", 0.1698, 0.8409, 0.0008], ["Ga", 0.0071, 0.0075, 0.0018], ["Ga", 0.1761, 0.3409, 0.9969], ["Ga", 0.3398, 0.6727, 0.9982], ["Ga", 0.3424, 0.1733, 0.9995], ["Ga", 0.5037, 0.5046, 0.9978], ["Ga", 0.6678, 0.8336, 0.9984], ["Ga", 0.5075, 0.0034, 0.9987], ["Ga", 0.6737, 0.3419, 0.0026], ["Ga", 0.8387, 0.6751, 0.0003], ["Ga", 0.8358, 0.1699, 0.0065], ["N", 0.1746, 0.674, 0.0136], ["N", 0.3412, 0.0056, 0.0132], ["N", 0.175, 0.1762, 0.0138], ["N", 0.3376, 0.5059, 0.0127], ["N", 0.504, 0.8356, 0.0139], ["N", 0.5056, 0.3407, 0.0144], ["N", 0.6688, 0.6693, 0.0137], ["N", 0.8347, 0.0018, 0.0138], ["N", 0.6704, 0.1717, 0.0149], ["N", 0.8417, 0.5094, 0.0146], ["N", 0.0046, 0.8403, 0.0154], ["N", 0.0062, 0.3388, 0.0122], ["Ga", 0.1688, 0.6682, 0.0562], ["Ga", 0.3346, 0.001, 0.0561], ["Ga", 0.1687, 0.1689, 0.0562], ["Ga", 0.3345, 0.5013, 0.0556], ["Ga", 0.5, 0.833, 0.0561], ["Ga", 0.4999, 0.3348, 0.0565], ["Ga", 0.6662, 0.6663, 0.056], ["Ga", 0.8327, 0.9978, 0.0571], ["Ga", 0.6651, 0.1666, 0.0576], ["Ga", 0.8349, 0.5021, 0.0568], ["Ga", 0.0004, 0.8335, 0.0572], ["Ga", 0.0033, 0.336, 0.0566], ["N", 0.0, 0.5, 0.0707], ["N", 0.1667, 0.8333, 0.0707], ["N", 0.0, 0.0, 0.0707], ["N", 0.1667, 0.3333, 0.0707], ["N", 0.3333, 0.6667, 0.0707], ["N", 0.3333, 0.1667, 0.0707], ["N", 0.5, 0.5, 0.0707], ["N", 0.6667, 0.8333, 0.0707], ["N", 0.5, 0.0, 0.0707], ["N", 0.6667, 0.3333, 0.0707], ["N", 0.8333, 0.6667, 0.0707], ["N", 0.8333, 0.1667, 0.0707], ["Ga", 0.0, 0.5, 0.1134], ["Ga", 0.1667, 0.8333, 0.1134], ["Ga", 0.0, 0.0, 0.1134], ["Ga", 0.1667, 0.3333, 0.1134], ["Ga", 0.3333, 0.6667, 0.1134], ["Ga", 0.3333, 0.1667, 0.1134], ["Ga", 0.5, 0.5, 0.1134], ["Ga", 0.6667, 0.8333, 0.1134], ["Ga", 0.5, 0.0, 0.1134], ["Ga", 0.6667, 0.3333, 0.1134], ["Ga", 0.8333, 0.6667, 0.1134], ["Ga", 0.8333, 0.1667, 0.1134], ["N", 0.1667, 0.6667, 0.1274], ["N", 0.3333, 1.0, 0.1274], ["N", 0.1667, 0.1667, 0.1274], ["N", 0.3333, 0.5, 0.1274], ["N", 0.5, 0.8333, 0.1274], ["N", 0.5, 0.3333, 0.1274], ["N", 0.6667, 0.6667, 0.1274], ["N", 0.8333, 1.0, 0.1274], ["N", 0.6667, 0.1667, 0.1274], ["N", 0.8333, 0.5, 0.1274], ["N", 0.0, 0.8333, 0.1274], ["N", 1.0, 0.3333, 0.1274], ["Ga", 0.1667, 0.6667, 0.1701], ["Ga", 0.3333, 1.0, 0.1701], ["Ga", 0.1667, 0.1667, 0.1701], ["Ga", 0.3333, 0.5, 0.1701], ["Ga", 0.5, 0.8333, 0.1701], ["Ga", 0.5, 0.3333, 0.1701], ["Ga", 0.6667, 0.6667, 0.1701], ["Ga", 0.8333, 1.0, 0.1701], ["Ga", 0.6667, 0.1667, 0.1701], ["Ga", 0.8333, 0.5, 0.1701], ["Ga", 0.0, 0.8333, 0.1701], ["Ga", 1.0, 0.3333, 0.1701], ["N", 0.0, 0.5, 0.1841], ["N", 0.1667, 0.8333, 0.1841], ["N", 0.0, 0.0, 0.1841], ["N", 0.1667, 0.3333, 0.1841], ["N", 0.3333, 0.6667, 0.1841], ["N", 0.3333, 0.1667, 0.1841], ["N", 0.5, 0.5, 0.1841], ["N", 0.6667, 0.8333, 0.1841], ["N", 0.5, 0.0, 0.1841], ["N", 0.6667, 0.3333, 0.1841], ["N", 0.8333, 0.6667, 0.1841], ["N", 0.8333, 0.1667, 0.1841], ["Ga", 0.0, 0.5, 0.2268], ["Ga", 0.1667, 0.8333, 0.2268], ["Ga", 0.0, 0.0, 0.2268], ["Ga", 0.1667, 0.3333, 0.2268], ["Ga", 0.3333, 0.6667, 0.2268], ["Ga", 0.3333, 0.1667, 0.2268], ["Ga", 0.5, 0.5, 0.2268], ["Ga", 0.6667, 0.8333, 0.2268], ["Ga", 0.5, 0.0, 0.2268], ["Ga", 0.6667, 0.3333, 0.2268], ["Ga", 0.8333, 0.6667, 0.2268], ["Ga", 0.8333, 0.1667, 0.2268], ["N", 0.1667, 0.6667, 0.2408], ["N", 0.3333, 1.0, 0.2408], ["N", 0.1667, 0.1667, 0.2408], ["N", 0.3333, 0.5, 0.2408], ["N", 0.5, 0.8333, 0.2408], ["N", 0.5, 0.3333, 0.2408], ["N", 0.6667, 0.6667, 0.2408], ["N", 0.8333, 1.0, 0.2408], ["N", 0.6667, 0.1667, 0.2408], ["N", 0.8333, 0.5, 0.2408], ["N", 0.0, 0.8333, 0.2408], ["N", 1.0, 0.3333, 0.2408], ["H", 0.3333, 1.0, 0.263], ["H", 0.1667, 0.1667, 0.263], ["H", 0.3333, 0.5, 0.263], ["H", 0.5, 0.8333, 0.263], ["H", 0.6667, 0.6667, 0.263], ["H", 0.6667, 0.1667, 0.263], ["H", 0.8333, 0.5, 0.263], ["H", 0.0, 0.8333, 0.263], ["H", 1.0, 0.3333, 0.263], ["Zr", 0.9002, 0.3234, 0.7471], ["Zr", 0.3704, 0.0152, 0.8219], ["O", 0.1561, 0.8906, 0.8274], ["O", 0.5114, 0.6534, 0.7064], ["O", 0.4642, 0.5419, 0.7947], ["O", 0.3603, 0.1946, 0.9598], ["O", 0.5081, 0.6606, 0.907], ["O", 0.9609, 0.6636, 0.8005], ["O", 0.0189, 0.5326, 0.9599], ["O", 0.4959, 0.2191, 0.8071], ["O", 0.5634, 0.2164, 0.9095], ["Zr", 0.325, 0.4875, 0.922], ["O", 0.7384, 0.0418, 0.8114], ["Zr", 0.4975, 0.7981, 0.727], ["O", 0.3243, 0.6747, 0.7537], ["O", 0.5038, 0.5037, 0.9571], ["Zr", 0.9954, 0.8635, 0.9361], ["O", 0.7868, 0.1197, 0.654], ["O", 0.0836, 0.6527, 0.6925], ["O", 0.7005, 0.5246, 0.9129], ["O", 0.7574, 0.8999, 0.8588], ["O", 0.0202, 0.0235, 0.9622], ["Zr", 0.0614, 0.8808, 0.7891], ["O", 0.3325, 0.1839, 0.6501], ["O", 0.549, 0.9983, 0.9608], ["Zr", 0.0313, 0.3961, 0.882], ["O", 0.5068, 0.721, 0.8372], ["Zn", 0.1883, 0.1786, 0.9431], ["Zr", 0.4097, 0.3445, 0.7901], ["O", 0.3727, 0.8792, 0.8571], ["Zr", 0.8024, 0.9642, 0.7797], ["Zr", 0.3045, 0.0376, 0.7361], ["Zr", 0.0073, 0.4976, 0.8113], ["O", 0.0696, 0.3661, 0.7181], ["O", 0.1056, 0.0278, 0.7481], ["Zr", 0.6928, 0.22, 0.808], ["O", 0.9081, 0.2906, 0.7942], ["O", 0.0494, 0.3664, 0.8391], ["Zn", 0.6213, 0.6921, 0.8679], ["Zr", 0.8584, 0.5892, 0.8833], ["O", 0.2841, 0.9892, 0.7792], ["O", 0.1486, 0.839, 0.9609], ["O", 0.7383, 0.6175, 0.8502], ["O", 0.6027, 0.8335, 0.7647], ["O", 0.8481, 0.7086, 0.961], ["O", 0.4936, 0.1449, 0.7123], ["Zn", 0.1896, 0.7399, 0.8477], ["O", 0.0812, 0.7897, 0.7492], ["O", 0.2036, 0.3692, 0.8869], ["O", 0.8164, 0.8107, 0.7036], ["O", 0.3809, 0.3366, 0.9081], ["Zr", 0.4088, 0.6959, 0.7961], ["O", 0.1687, 0.3108, 0.6534], ["Zn", 0.9859, 0.8559, 0.7218], ["O", 0.3005, 0.6876, 0.6531], ["Zr", 0.8578, 0.4893, 0.6837], ["Zr", 0.7577, 0.5952, 0.8048], ["O", 0.6783, 0.3121, 0.6551], ["O", 0.4663, 0.9087, 0.8056], ["O", 0.8254, 0.7859, 0.785], ["Zr", 0.5251, 0.8539, 0.9328], ["O", 0.9029, 0.5077, 0.7294], ["O", 0.5985, 0.9597, 0.8941], ["O", 0.6573, 0.8198, 0.9585], ["Zr", 0.1196, 0.2121, 0.7339], ["O", 0.1089, 0.0629, 0.9068], ["O", 0.9033, 0.1265, 0.751], ["O", 0.4088, 0.2486, 0.751], ["O", 0.6701, 0.4813, 0.7037], ["O", 0.016, 0.5769, 0.8572], ["O", 0.2655, 0.2377, 0.7037], ["O", 0.684, 0.3496, 0.9631], ["O", 0.0016, 0.0901, 0.6985], ["O", 0.3457, 0.1041, 0.8645], ["O", 0.3477, 0.8717, 0.9174], ["O", 0.4621, 0.9883, 0.6539], ["Zr", 0.6558, 0.6383, 0.6816], ["O", 0.7711, 0.2866, 0.7067], ["Zr", 0.1754, 0.7017, 0.9339], ["O", 0.3378, 0.8527, 0.7167], ["O", 0.873, 0.4269, 0.8998], ["Zr", 0.4605, 0.0396, 0.8891], ["Zn", 0.3579, 0.3577, 0.6709], ["O", 0.1982, 0.3532, 0.9563], ["Zr", 0.5932, 0.9253, 0.8455], ["O", 0.341, 0.6803, 0.9565], ["Zn", 0.6749, 0.671, 0.9359], ["Zr", 0.1291, 0.6493, 0.7358], ["Zr", 0.6144, 0.336, 0.7363], ["Zr", 0.2608, 0.8202, 0.6737], ["O", 0.1816, 0.5555, 0.9087], ["O", 0.6926, 0.2405, 0.7627], ["O", 0.2018, 0.2963, 0.7759], ["Zr", 0.623, 0.1349, 0.6795], ["O", 0.1598, 0.8856, 0.6477], ["O", 0.9725, 0.4486, 0.6536], ["O", 0.1751, 0.9494, 0.7], ["O", 0.051, 0.1193, 0.8545], ["O", 0.0546, 0.5033, 0.7677], ["O", 0.2834, 0.2807, 0.829], ["Zr", 0.2466, 0.2105, 0.8736], ["Zn", 0.8443, 0.4273, 0.9399], ["Zr", 0.0858, 0.2291, 0.8146], ["O", 0.9696, 0.9916, 0.6483], ["O", 0.5886, 0.1147, 0.8467], ["Zr", 0.8138, 0.9767, 0.679], ["O", 0.2209, 0.6366, 0.8143], ["O", 0.8409, 0.8321, 0.9085], ["Zr", 0.1503, 0.0721, 0.6708], ["O", 0.7883, 0.4192, 0.8201], ["O", 0.5064, 0.5077, 0.6522], ["O", 0.6842, 0.8063, 0.6531], ["O", 0.9129, 0.198, 0.8965], ["O", 0.6338, 0.4571, 0.7738], ["Zn", 0.0736, 0.3806, 0.676], ["O", 0.9988, 0.032, 0.7999], ["Zr", 0.534, 0.3411, 0.9343], ["O", 0.6463, 0.9728, 0.7021], ["O", 0.8191, 0.6224, 0.6559], ["O", 0.0289, 0.7267, 0.9086], ["Zr", 0.9073, 0.0235, 0.8861]]}, "definitions": "The barrier for holes is the channel's valence edge less the insulator's, and that for electrons is the insulator's conduction edge less the channel's. By our own rule, the glass's valence edge passes over one filled level for every 20 anions, which in oxides usually puts it 0.2 to 0.7 eV under the highest, and with nitrogen can put it further. Its conduction edge passes over up to as many empty levels that are spread over fewer than ten atoms.", "run_times": ["r²SCAN and HSE06 on the channel's crystal (4 atoms): 11 s on 16 vCPUs (Intel Xeon).", "melt, quench and vibrations of the glass with PET-MAD, 6 runs (98 atoms): 1,277 to 1,939 s each on 4 vCPUs (AMD EPYC).", "r²SCAN relaxation of the glass in the DFT code, 6 runs (98 atoms): 162 to 649 s each on 16 vCPUs (Intel Xeon).", "levels of the glass in the DFT code, once with HSE06 and twice with dielectric-dependent PBE0, 6 runs (98 atoms): 333 to 477 s each on 16 vCPUs (Intel Xeon).", "melt and quench of the insulator on the channel with PET-MAD, 10 runs (289 atoms): 684 to 1,888 s each on 16 vCPUs (AMD EPYC, Intel Xeon).", "r²SCAN relaxation of the stack in the DFT code, 10 runs (379 atoms): 549 to 1,108 s each on 16 vCPUs (Intel Xeon)."]}